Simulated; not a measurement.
{"formula": "MgCoMn3O8", "space_group": "C2/m", "property": "effective masses", "method": {"name": "r²SCAN+U without spin–orbit coupling or phonons, as the bare bands' conductivity masses, averaged over each edge's carriers at 300 K", "program": "The DFT code and BoltzTraP2 26.3.1", "known_error": "We have no test on magnets, whose masses depend strongly on the functional and the U."}, "notes": ["A carrier's mass is the harmonic mean over directions.", "The distance to the next band is the least at one k-point, among the states within 0.1 eV of the edge.", "A density-of-states mass is that of one band with both spins which would hold as many carriers.", "The moments are held in their order, which a real crystal may have lost at 300 K. Another order, even of nearly the same energy, can halve or double a heavy mass.", "These masses can depend strongly on the U, and with the same U two codes differed by a quarter in one of our tests. Real carriers in such a crystal may hop as small polarons, which are left out.", "Coordinates of k are in the reciprocal axes of the conventional cell.", "The remaining notes are on the crystal's structure and ground state.", "In our tests on oxides, the gap in r²SCAN with a U missed measured ones by 0.5 eV on average, and was about as often too wide as too narrow.", "r²SCAN+U can choose the wrong magnetic order, or give one to a crystal that really has none."], "caution": "Some of these results are doubtful; see the notes after them.", "values": {"electron_mass_mₑ": 2.1, "electron_masses_by_direction_mₑ": {"along b": 1.0, "at 3° from c": 2.9, "at 3° from the normal to the bc plane": 19}, "electron_density_of_states_mass_mₑ": 2.6, "effective_density_of_conduction_states_at_300_K_per_cm3": 1.1e+20, "conduction_bottom_at": "near k = (1, 0.49, −0.5)", "distance_to_the_next_conduction_band_of_its_spin_eV": 0.45, "distance_to_the_conduction_bottom_of_the_other_spin_eV": 0.69, "hole_mass_mₑ": 1.9, "hole_masses_by_direction_mₑ": {"at 3° from a": 0.94, "along b": 2.2, "at 3° from the normal to the ab plane": 14}, "hole_density_of_states_mass_mₑ": 1.8, "effective_density_of_valence_states_at_300_K_per_cm3": 5.9e+19, "valence_top_at": "Γ", "distance_to_the_next_valence_band_of_its_spin_eV": 1.06, "distance_to_the_valence_top_of_the_other_spin_eV": 1.02}, "structure": {"cell": {"a": 10.119, "b": 5.644, "c": 5.808, "beta": 122.69}, "sites": [["Mg", "2a", 0, 0, 0], ["Co", "2c", 0, 0, 0.5], ["Mn", "2d", 0, 0.5, 0.5], ["Mn", "4f", 0.25, 0.25, 0.5], ["O", "4i", 0.2274, 0, 0.6966], ["O", "4i", 0.2415, 0, 0.2753], ["O", "8j", 0.0253, 0.2467, 0.2998]], "relaxed_in": "r²SCAN+U (U = 2.3 eV on Co and 1.7 eV on Mn)", "starting_structure": "a calculated one from the Materials Project"}, "ground_state": {"method": "r²SCAN+U", "program": "dft", "energy_above_hull_meV_per_atom": 80, "magnetic_order": "ferromagnetic", "kind_of_order_is_decided_in_this_method": false}, "notes_on_the_results": {"notes": ["HSE06 puts the conduction bottom at zone-boundary point k = (1, 0, 0), so the electrons' masses may differ from these.", "The gap of these bands, 1.09 eV, is well under HSE06's, 2.58, but HSE06 can overstate the gaps of such compounds, so either may be the nearer.", "The remaining notes are on the crystal's structure and ground state.", "The magnetic order is undecided, since the lowest states are too close to rank with confidence.", "The gap depends on the order: in r²SCAN+U and on the same k-points, another state, with opposed spins and no net moment, has a gap that is 0.10 eV wider."]}, "run_times": {"this_property": ["r²SCAN+U single point with band energies, 6 runs (13 atoms, 320 k-points, spin-polarised): from 22 s (bands at 1 k-point) to 49 s (bands at 260 k-points) on 16 vCPUs, summing to 3.2 min.", "BoltzTraP2, band interpolation and Boltzmann transport (13 atoms, 3 bands, 630 irreducible k-points): 7 s on 4 vCPUs (AMD EPYC).", "Together these used 52 vCPU-minutes."]}}